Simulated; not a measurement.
{"material": "TaPd₂ on 3C-SiC(001)", "family": "contacts to silicon carbide", "design": {"semiconductor": "3C-SiC", "face": "(001)", "contact": "TaPd2"}, "name": "TaPd₂ on 3C-SiC(001)", "semiconductor": "3C-SiC", "semiconductor_face": "(001)", "contact": "TaPd2", "contact_structure": "relaxed from COD 1523675", "contact_space_group": "Immm", "spin": "none, so any magnetic order is left out", "terminating_element": null, "segregated_element": null, "method": "Periodic cells of alternating semiconductor and contact, each with two interfaces and its own orientation of the contact, which takes the strain. The learned potential PET-MAD chose each cell's endings and arrangement. Our DFT code then relaxed all but the semiconductor's middle in r²SCAN (PAW, 480 eV). A barrier joins r²SCAN's Fermi level to the bulk's HSE06 band edges through the electrostatic potential in that middle, with spin–orbit coupling in the valence edge. It and the interface energy are means of the cell's two interfaces. The interface energy is against the bulk semiconductor and the strained contact, whose strain energy is the learned potential's, at the chemical potentials given, which are in the middle of any range that is left free, and against the pure element for any added atoms. That with no reservoir has each cell at the potentials that favour it least, of those that the two crystals allow. A relaxation has settled once its forces are under 0.12 eV/Å and the next step promises under 0.03 eV, or once they are under 0.35 eV/Å and two steps have gained under 0.03 eV.", "check_against_measurements": {"summary": "This method failed its comparison with measurements on such contacts. Against 8 published barriers of cleanly laid or reacted contacts on bare 6H-SiC, it was 0.39 eV off (root mean square), and 0.18 eV too high on average. Seven more, on oxygen-covered 3C-SiC, were 0.71 eV too low. Over all 15, the difference between two contacts was 0.51 eV off, which is worse than the 0.41 eV of predicting none, and had the right sign in only 12 of 23 pairs that differ by 0.2 eV or more. Most compounds, and interface energies, are unchecked. The calculated gaps are 0.11 to 0.14 eV under the measured ones in Hara's thesis (Kyoto University). So these values are this method's, and aren't known to be a real contact's.", "properties": {}}, "notes": ["every interface is clean and at 0 K; the search lets the outer 3 to 4 Å of each crystal mix, which for a reactive metal can take up most or all of the contact, as that may be only 11 Å thick", "the search is short and can miss the lowest arrangement, and the barriers have no image lowering or band bending", "the k-mesh is shifted to leave out the zone's centre, so states at a band's very edge aren't sampled; a negative barrier means that the Fermi level lies in the band, and its size is rough", "VASP supplied the band edges' small steps from the k-mesh to the true extrema, and the spin–orbit shift"], "electron_barrier_eV": 0.71, "hole_barrier_eV": 1.52, "hse06_band_gap_eV": 2.22, "interface_energy_J_per_m2": 1.67, "interface_energy_with_no_reservoir_J_per_m2": 2.48, "values_are": "means over the cells", "cells_without_a_result": 0, "barrier_standard_error_eV": 0.19, "barrier_standard_error_is": "from the 0.27 eV by which such a contact's cells usually scatter", "chemical_potentials_against_the_elements_eV": {"Si": -0.36, "C": -0.36, "Ta": -0.7, "Pd": -0.35}, "cells": [{"contact_face": "(001)", "contact_strains_percent": [4.5, -4.2], "area_angstrom2": 66.3, "formula": "C63Pd49Si73Ta18", "electron_barrier_eV": 0.77, "hole_barrier_eV": 1.45, "interface_energy_J_per_m2": 1.57, "rough_electron_barriers_at_the_semiconductors_upper_and_lower_faces_from_the_field_in_its_middle_eV": [0.67, 0.87], "k_mesh": [4, 4, 1], "largest_force_eV_per_angstrom": 0.096, "relaxation_settled": true, "thickest_mixed_layer_angstrom": 0.9, "contact_atoms": 67, "contact_atoms_over_3.6_angstrom_from_the_semiconductors": 43, "structure_from_the_learned_potential": {"lattice_angstrom": [[3.079, 6.157, 0.0], [-9.236, 3.079, 0.0], [1.502, -1.241, 38.667]], "species": ["Ta", "Ta", "Ta", "Ta", "Ta", "Ta", "Pd", "Pd", "Pd", "Pd", "Pd", "Pd", "Si", "Pd", "Pd", "Pd", "Pd", "Pd", "Pd", "Pd", "Si", "Si", "Si", "Si", "Si", "Si", "Si", "C", "C", "C", "C", "C", "C", "C", "Si", "Si", "Si", "Si", "Si", "Si", "Si", "C", "C", "C", "C", "C", "C", "C", "Si", "Si", "Si", "Si", "Si", "Si", "Si", "C", "C", "C", "C", "C", "C", "C", "Si", "Si", "Si", "Si", "Si", "Si", "Si", "C", "C", "C", "C", "C", "C", "C", "Si", "Si", "Si", "Si", "Si", "Si", "Si", "C", "C", "C", "C", "C", "C", "C", "Si", "Si", "Si", "Si", "Si", "Si", "Si", "C", "C", "C", "C", "C", "C", "C", "Si", "Si", "Si", "Si", "Si", "Si", "Si", "C", "C", "C", "C", "C", "C", "C", "Si", "Si", "Si", "Si", "Si", "Si", "Si", "C", "C", "C", "C", "C", "C", "C", "Si", "Si", "Si", "Si", "Si", "Si", "Si", "C", "C", "C", "C", "C", "C", "C", "Si", "Si", "Si", "Si", "Si", "Si", "Si", "Pd", "Si", "Pd", "Pd", "Pd", "Pd", "Pd", "Si", "Pd", "Pd", "Pd", "Pd", "Pd", "Pd", "Ta", "Ta", "Ta", "Ta", "Ta", "Ta", "Pd", "Pd", "Pd", "Pd", "Pd", "Pd", "Pd", "Pd", "Pd", "Pd", "Pd", "Pd", "Ta", "Ta", "Ta", "Ta", "Ta", "Ta", "Pd", "Pd", "Pd", "Pd", "Pd", "Pd", "Pd", "Pd", "Pd", "Pd", "Pd", "Pd"], "cartesian_positions_angstrom": [[2.751, 6.165, -15.752], [0.101, 4.566, -15.77], [-2.462, 2.964, -15.714], [-6.935, 4.657, -15.621], [-4.435, 6.154, -15.625], [-1.932, 7.614, -15.6], [-0.192, 2.348, -14.407], [-4.354, 8.62, -14.273], [-1.995, 5.268, -14.297], [0.592, 6.704, -14.319], [-7.006, 7.008, -14.267], [-4.634, 3.696, -14.254], [-4.887, 6.157, -12.994], [-6.304, 4.362, -12.214], [0.009, 4.637, -12.265], [-2.939, 7.51, -12.231], [-3.113, 1.785, -12.101], [-6.038, 8.134, -12.025], [-3.154, 4.544, -12.027], [-0.004, 1.625, -11.987], [1.504, 4.636, -10.429], [-1.483, 4.621, -10.408], [-4.734, 4.59, -10.36], [-4.634, 1.54, -10.348], [-4.499, 7.715, -10.371], [-1.586, 1.557, -10.35], [-7.662, 4.613, -10.318], [-4.628, 6.161, -9.295], [-1.527, 6.148, -9.27], [-7.688, 6.185, -9.28], [1.517, 6.159, -9.27], [-4.637, 3.076, -9.239], [-1.537, 3.098, -9.258], [-7.677, 3.072, -9.23], [-3.079, 6.149, -8.19], [-6.166, 9.235, -8.182], [-3.08, 3.09, -8.172], [0.005, 3.088, -8.178], [-0.004, 6.158, -8.167], [-6.156, 6.177, -8.182], [-6.156, 3.079, -8.139], [0.001, 1.543, -7.094], [-3.08, 1.545, -7.086], [-3.08, 7.684, -7.081], [-3.081, 4.624, -7.083], [-6.156, 4.635, -7.081], [0.001, 4.62, -7.08], [-6.16, 7.704, -7.084], [-1.538, 1.542, -5.995], [-7.698, 4.624, -5.992], [-1.539, 7.695, -5.99], [-4.618, 4.625, -5.988], [-4.62, 7.697, -5.99], [-1.54, 4.62, -5.99], [1.539, 4.62, -5.988], [-1.54, 3.08, -4.902], [-1.539, 6.158, -4.899], [-7.698, 6.16, -4.899], [1.54, 6.16, -4.902], [-4.619, 3.081, -4.903], [-4.619, 6.162, -4.898], [-7.696, 3.082, -4.903], [0.0, 0.0, -3.81], [0.0, 3.079, -3.81], [-6.157, 3.079, -3.81], [-6.157, 6.157, -3.81], [0.0, 6.157, -3.81], [-3.079, 3.079, -3.81], [-3.079, 6.157, -3.81], [0.0, 1.539, -2.721], [0.0, 4.618, -2.721], [-6.157, 4.618, -2.721], [-6.157, 7.696, -2.721], [-3.079, 1.539, -2.721], [-3.079, 4.618, -2.721], [-3.079, 7.696, -2.721], [-4.618, 7.696, -1.633], [-7.696, 4.618, -1.633], [-4.618, 1.539, -1.633], [-4.618, 4.618, -1.633], [1.539, 4.618, -1.633], [-1.539, 1.539, -1.633], [-1.539, 4.618, -1.633], [-7.696, 3.079, -0.544], [-7.696, 6.157, -0.544], [-4.618, 3.079, -0.544], [-4.618, 6.157, -0.544], [1.539, 6.157, -0.544], [-1.539, 3.079, -0.544], [-1.539, 6.157, -0.544], [-3.079, 6.157, 0.544], [-6.157, 3.079, 0.544], [0.0, 6.157, 0.544], [-3.079, 3.079, 0.544], [-6.157, 6.157, 0.544], [0.0, 0.0, 0.544], [0.0, 3.079, 0.544], [-3.079, 7.696, 1.633], [-6.157, 4.618, 1.633], [-3.079, 1.539, 1.633], [-3.079, 4.618, 1.633], [-6.157, 7.696, 1.633], [0.0, 1.539, 1.633], [0.0, 4.618, 1.633], [-1.539, 4.618, 2.721], [-4.618, 1.539, 2.721], [1.539, 4.618, 2.721], [-1.539, 1.539, 2.721], [-4.618, 4.618, 2.721], [-4.618, 7.696, 2.721], [-7.696, 4.618, 2.721], [-1.539, 6.157, 3.81], [-4.618, 3.079, 3.81], [1.539, 6.157, 3.81], [-1.539, 3.079, 3.81], [-4.618, 6.157, 3.81], [-7.696, 3.079, 3.81], [1.539, 3.079, 3.81], [0.002, 3.079, 4.898], [0.003, 6.152, 4.902], [-6.157, 6.154, 4.9], [-0.001, -0.001, 4.903], [-3.077, 3.074, 4.894], [-3.08, 6.157, 4.9], [-6.16, 3.078, 4.898], [-3.078, 4.611, 5.985], [-3.074, 1.536, 5.988], [-6.16, 7.69, 5.996], [0.002, 1.547, 5.994], [-6.159, 4.613, 5.994], [-3.086, 7.702, 5.996], [0.005, 4.611, 6.003], [-4.615, 1.54, 7.069], [-4.612, 4.603, 7.075], [-1.544, 4.607, 7.078], [-1.536, 1.547, 7.082], [-7.698, 4.619, 7.087], [-4.628, 7.695, 7.089], [1.548, 4.609, 7.099], [-1.551, 6.159, 8.141], [1.564, 6.163, 8.16], [-4.61, 6.14, 8.159], [-7.726, 3.088, 8.178], [-4.596, 3.063, 8.175], [-1.559, 3.082, 8.19], [-7.686, 6.142, 8.212], [0.002, 6.192, 9.187], [-6.161, 3.06, 9.198], [-3.073, 6.097, 9.255], [-0.023, 3.062, 9.28], [-6.115, 6.117, 9.291], [-0.01, 0.058, 9.35], [-3.082, 3.091, 9.362], [0.178, 4.701, 10.915], [-3.53, 7.713, 11.0], [-5.916, 4.492, 10.973], [-3.251, 1.418, 11.006], [-5.964, 7.67, 11.07], [-2.944, 4.7, 11.125], [-0.42, 1.644, 11.141], [-7.704, 5.987, 11.898], [1.759, 5.695, 13.107], [-7.74, 3.772, 13.078], [-2.665, 7.273, 13.12], [-5.11, 5.636, 13.195], [-0.812, 4.141, 13.211], [-3.318, 2.759, 13.225], [-0.86, 1.802, 14.448], [1.625, 3.279, 14.508], [-0.36, 6.5, 14.559], [-2.919, 4.96, 14.603], [-5.107, 7.878, 14.584], [-5.514, 3.339, 14.615], [1.895, 5.652, 15.907], [-2.709, 7.232, 15.93], [-0.644, 4.138, 15.943], [-7.833, 4.067, 15.895], [-5.27, 5.62, 15.962], [-3.172, 2.62, 15.97], [1.656, 3.327, 17.34], [-2.952, 4.924, 17.404], [-0.885, 1.802, 17.34], [-5.02, 7.946, 17.365], [-5.512, 3.343, 17.399], [-0.396, 6.45, 17.375], [-7.837, 4.099, 18.734], [-3.193, 2.589, 18.787], [1.9, 5.644, 18.738], [-5.27, 5.65, 18.778], [-2.689, 7.208, 18.792], [-0.655, 4.117, 18.759], [1.654, 3.339, 20.117], [-2.967, 4.906, 20.198], [-0.907, 1.794, 20.142], [-5.005, 7.955, 20.139], [-5.501, 3.363, 20.183], [-0.397, 6.424, 20.183], [-7.816, 4.108, 21.532], [-3.212, 2.568, 21.634], [1.903, 5.634, 21.568], [-5.276, 5.685, 21.617], [-2.679, 7.234, 21.631], [-0.668, 4.091, 21.593]]}, "structure_relaxed_in_r2scan": {"lattice_angstrom": [[3.079, 6.157, 0.0], [-9.236, 3.079, 0.0], [1.506, -1.228, 38.643]], "species": ["Ta", "Ta", "Ta", "Ta", "Ta", "Ta", "Pd", "Pd", "Pd", "Pd", "Pd", "Pd", "Si", "Pd", "Pd", "Pd", "Pd", "Pd", "Pd", "Pd", "Si", "Si", "Si", "Si", "Si", "Si", "Si", "C", "C", "C", "C", "C", "C", "C", "Si", "Si", "Si", "Si", "Si", "Si", "Si", "C", "C", "C", "C", "C", "C", "C", "Si", "Si", "Si", "Si", "Si", "Si", "Si", "C", "C", "C", "C", "C", "C", "C", "Si", "Si", "Si", "Si", "Si", "Si", "Si", "C", "C", "C", "C", "C", "C", "C", "Si", "Si", "Si", "Si", "Si", "Si", "Si", "C", "C", "C", "C", "C", "C", "C", "Si", "Si", "Si", "Si", "Si", "Si", "Si", "C", "C", "C", "C", "C", "C", "C", "Si", "Si", "Si", "Si", "Si", "Si", "Si", "C", "C", "C", "C", "C", "C", "C", "Si", "Si", "Si", "Si", "Si", "Si", "Si", "C", "C", "C", "C", "C", "C", "C", "Si", "Si", "Si", "Si", "Si", "Si", "Si", "C", "C", "C", "C", "C", "C", "C", "Si", "Si", "Si", "Si", "Si", "Si", "Si", "Pd", "Si", "Pd", "Pd", "Pd", "Pd", "Pd", "Si", "Pd", "Pd", "Pd", "Pd", "Pd", "Pd", "Ta", "Ta", "Ta", "Ta", "Ta", "Ta", "Pd", "Pd", "Pd", "Pd", "Pd", "Pd", "Pd", "Pd", "Pd", "Pd", "Pd", "Pd", "Ta", "Ta", "Ta", "Ta", "Ta", "Ta", "Pd", "Pd", "Pd", "Pd", "Pd", "Pd", "Pd", "Pd", "Pd", "Pd", "Pd", "Pd"], "cartesian_positions_angstrom": [[2.726, 6.146, -15.654], [0.05, 4.552, -15.717], [-2.543, 2.935, -15.68], [-6.972, 4.65, -15.631], [-4.439, 6.168, -15.572], [-1.977, 7.625, -15.63], [-0.32, 2.392, -14.343], [-4.356, 8.632, -14.232], [-2.036, 5.311, -14.297], [0.559, 6.652, -14.251], [-7.035, 6.911, -14.243], [-4.692, 3.697, -14.239], [-4.803, 6.156, -12.946], [-6.299, 4.467, -12.219], [0.0, 4.515, -12.296], [-2.906, 7.5, -12.25], [-3.078, 1.872, -12.121], [-6.086, 8.013, -12.026], [-3.117, 4.542, -12.034], [-0.017, 1.42, -12.025], [1.444, 4.62, -10.396], [-1.432, 4.621, -10.381], [-4.723, 4.602, -10.352], [-4.609, 1.544, -10.344], [-4.492, 7.705, -10.363], [-1.573, 1.556, -10.338], [-7.684, 4.61, -10.316], [-4.62, 6.157, -9.277], [-1.52, 6.153, -9.263], [-7.697, 6.171, -9.264], [1.52, 6.155, -9.261], [-4.633, 3.079, -9.235], [-1.533, 3.093, -9.246], [-7.673, 3.068, -9.227], [-3.072, 6.147, -8.186], [-6.161, 9.226, -8.182], [-3.076, 3.09, -8.17], [0.004, 3.079, -8.164], [-0.0, 6.159, -8.157], [-6.158, 6.172, -8.178], [-6.154, 3.077, -8.135], [0.003, 1.534, -7.084], [-3.079, 1.546, -7.077], [-3.076, 7.683, -7.075], [-3.078, 4.623, -7.078], [-6.154, 4.631, -7.075], [0.0, 4.618, -7.072], [-6.16, 7.698, -7.078], [-1.538, 1.54, -5.992], [-7.696, 4.62, -5.99], [-1.538, 7.694, -5.986], [-4.617, 4.624, -5.988], [-4.618, 7.694, -5.99], [-1.539, 4.618, -5.987], [1.539, 4.618, -5.987], [-1.539, 3.078, -4.899], [-1.538, 6.156, -4.896], [-7.697, 6.158, -4.897], [1.54, 6.158, -4.899], [-4.618, 3.08, -4.9], [-4.618, 6.159, -4.896], [-7.695, 3.079, -4.901], [0.0, 0.0, -3.81], [0.0, 3.079, -3.81], [-6.157, 3.079, -3.81], [-6.157, 6.157, -3.81], [0.0, 6.157, -3.81], [-3.079, 3.079, -3.81], [-3.079, 6.157, -3.81], [0.0, 1.539, -2.721], [0.0, 4.618, -2.721], [-6.157, 4.618, -2.721], [-6.157, 7.696, -2.721], [-3.079, 1.539, -2.721], [-3.079, 4.618, -2.721], [-3.079, 7.696, -2.721], [-4.618, 7.696, -1.633], [-7.696, 4.618, -1.633], [-4.618, 1.539, -1.633], [-4.618, 4.618, -1.633], [1.539, 4.618, -1.633], [-1.539, 1.539, -1.633], [-1.539, 4.618, -1.633], [-7.696, 3.079, -0.544], [-7.696, 6.157, -0.544], [-4.618, 3.079, -0.544], [-4.618, 6.157, -0.544], [1.539, 6.157, -0.544], [-1.539, 3.079, -0.544], [-1.539, 6.157, -0.544], [-3.079, 6.157, 0.544], [-6.157, 3.079, 0.544], [0.0, 6.157, 0.544], [-3.079, 3.079, 0.544], [-6.157, 6.157, 0.544], [0.0, 0.0, 0.544], [0.0, 3.079, 0.544], [-3.079, 7.696, 1.633], [-6.157, 4.618, 1.633], [-3.079, 1.539, 1.633], [-3.079, 4.618, 1.633], [-6.157, 7.696, 1.633], [0.0, 1.539, 1.633], [0.0, 4.618, 1.633], [-1.539, 4.618, 2.721], [-4.618, 1.539, 2.721], [1.539, 4.618, 2.721], [-1.539, 1.539, 2.721], [-4.618, 4.618, 2.721], [-4.618, 7.696, 2.721], [-7.696, 4.618, 2.721], [-1.539, 6.157, 3.81], [-4.618, 3.079, 3.81], [1.539, 6.157, 3.81], [-1.539, 3.079, 3.81], [-4.618, 6.157, 3.81], [-7.696, 3.079, 3.81], [1.539, 3.079, 3.81], [0.002, 3.082, 4.898], [0.004, 6.154, 4.902], [-6.157, 6.157, 4.896], [-0.001, 0.002, 4.902], [-3.076, 3.076, 4.895], [-3.079, 6.157, 4.898], [-6.159, 3.078, 4.896], [-3.076, 4.614, 5.983], [-3.072, 1.538, 5.986], [-6.158, 7.692, 5.989], [0.002, 1.55, 5.989], [-6.156, 4.616, 5.983], [-3.085, 7.699, 5.992], [0.009, 4.615, 5.999], [-4.613, 1.54, 7.064], [-4.615, 4.607, 7.066], [-1.538, 4.612, 7.076], [-1.534, 1.554, 7.085], [-7.693, 4.629, 7.073], [-4.63, 7.69, 7.082], [1.553, 4.614, 7.098], [-1.541, 6.163, 8.145], [1.563, 6.166, 8.161], [-4.616, 6.138, 8.162], [-7.72, 3.091, 8.156], [-4.59, 3.067, 8.159], [-1.553, 3.092, 8.185], [-7.676, 6.146, 8.2], [0.008, 6.22, 9.21], [-6.159, 3.073, 9.157], [-3.07, 6.053, 9.235], [-0.009, 3.084, 9.27], [-6.123, 6.096, 9.309], [0.0, 0.086, 9.316], [-3.078, 3.119, 9.361], [0.245, 4.719, 10.954], [-3.548, 7.71, 10.972], [-5.976, 4.377, 11.03], [-3.195, 1.469, 11.035], [-5.955, 7.72, 11.07], [-3.033, 4.769, 11.189], [-0.346, 1.671, 11.146], [-7.618, 5.988, 11.83], [1.782, 5.6, 13.134], [-7.825, 3.76, 13.089], [-2.725, 7.347, 13.101], [-5.173, 5.72, 13.165], [-0.84, 4.064, 13.185], [-3.349, 2.798, 13.233], [-1.029, 1.732, 14.507], [1.503, 3.222, 14.463], [-0.369, 6.507, 14.524], [-2.887, 5.028, 14.574], [-5.124, 7.9, 14.608], [-5.518, 3.41, 14.562], [1.874, 5.554, 15.906], [-2.748, 7.31, 15.91], [-0.694, 4.112, 15.934], [-7.884, 4.041, 15.879], [-5.279, 5.646, 15.924], [-3.252, 2.675, 15.974], [1.634, 3.26, 17.358], [-2.984, 5.005, 17.393], [-0.95, 1.742, 17.346], [-5.042, 7.944, 17.386], [-5.574, 3.403, 17.402], [-0.43, 6.464, 17.351], [-7.913, 4.08, 18.756], [-3.198, 2.642, 18.772], [1.818, 5.592, 18.744], [-5.292, 5.674, 18.782], [-2.662, 7.266, 18.794], [-0.712, 4.102, 18.744], [1.61, 3.29, 20.128], [-3.007, 4.965, 20.186], [-0.956, 1.76, 20.143], [-5.008, 7.949, 20.148], [-5.553, 3.407, 20.177], [-0.411, 6.44, 20.175], [-7.875, 4.08, 21.576], [-3.267, 2.615, 21.62], [1.916, 5.598, 21.576], [-5.348, 5.715, 21.643], [-2.704, 7.269, 21.641], [-0.684, 4.072, 21.589]]}}, {"contact_face": "(011)", "contact_strains_percent": [6.9, -0.4], "area_angstrom2": 56.9, "formula": "C54Pd31Si60Ta12", "electron_barrier_eV": 0.64, "hole_barrier_eV": 1.58, "interface_energy_J_per_m2": 1.78, "rough_electron_barriers_at_the_semiconductors_upper_and_lower_faces_from_the_field_in_its_middle_eV": [0.7, 0.59], "k_mesh": [4, 4, 1], "largest_force_eV_per_angstrom": 0.092, "relaxation_settled": true, "thickest_mixed_layer_angstrom": 0.0, "contact_atoms": 43, "contact_atoms_over_3.6_angstrom_from_the_semiconductors": 28, "structure_from_the_learned_potential": {"lattice_angstrom": [[6.157, 0.0, 0.0], [0.0, 9.236, 0.0], [1.223, 0.239, 33.331]], "species": ["Ta", "Ta", "Ta", "Ta", "Pd", "Pd", "Pd", "Pd", "Pd", "Pd", "Pd", "Si", "Si", "Si", "Si", "Si", "Si", "C", "C", "C", "C", "C", "C", "Si", "Si", "Si", "Si", "Si", "Si", "C", "C", "C", "C", "C", "C", "Si", "Si", "Si", "Si", "Si", "Si", "C", "C", "C", "C", "C", "C", "Si", "Si", "Si", "Si", "Si", "Si", "C", "C", "C", "C", "C", "C", "Si", "Si", "Si", "Si", "Si", "Si", "C", "C", "C", "C", "C", "C", "Si", "Si", "Si", "Si", "Si", "Si", "C", "C", "C", "C", "C", "C", "Si", "Si", "Si", "Si", "Si", "Si", "C", "C", "C", "C", "C", "C", "Si", "Si", "Si", "Si", "Si", "Si", "C", "C", "C", "C", "C", "C", "Si", "Si", "Si", "Si", "Si", "Si", "C", "C", "C", "C", "C", "C", "Si", "Si", "Si", "Si", "Si", "Si", "Pd", "Pd", "Pd", "Pd", "Pd", "Pd", "Pd", "Pd", "Ta", "Ta", "Ta", "Ta", "Pd", "Pd", "Pd", "Pd", "Pd", "Pd", "Pd", "Pd", "Ta", "Ta", "Ta", "Ta", "Pd", "Pd", "Pd", "Pd", "Pd", "Pd", "Pd", "Pd"], "cartesian_positions_angstrom": [[1.549, 7.158, -13.957], [4.617, 7.159, -13.957], [3.077, 2.787, -13.935], [6.156, 2.787, -13.832], [4.644, 1.04, -12.659], [1.52, 1.039, -12.658], [3.08, 5.27, -12.521], [6.16, 5.071, -12.409], [0.003, 8.085, -12.028], [3.081, 8.128, -11.99], [3.085, 2.875, -11.347], [1.436, 4.642, -10.489], [4.723, 4.641, -10.488], [1.201, 1.511, -10.317], [4.955, 1.51, -10.314], [4.635, 7.698, -10.286], [1.528, 7.699, -10.285], [1.518, 3.11, -9.291], [4.637, 3.109, -9.289], [1.543, 6.129, -9.288], [4.613, 6.129, -9.288], [1.535, 0.003, -9.211], [4.622, 0.002, -9.21], [3.077, 3.091, -8.206], [3.078, 6.142, -8.189], [-0.0, 6.142, -8.183], [-0.0, 3.104, -8.17], [3.078, 0.02, -8.158], [0.0, 9.23, -8.124], [3.078, 7.69, -7.096], [3.078, 4.616, -7.093], [3.078, 1.564, -7.089], [-0.0, 7.676, -7.078], [-0.001, 4.625, -7.077], [-0.001, 1.559, -7.078], [4.614, 7.689, -5.991], [1.543, 7.689, -5.991], [1.542, 4.62, -5.989], [4.614, 4.62, -5.989], [4.615, 1.551, -5.989], [1.541, 1.551, -5.989], [1.54, 3.084, -4.898], [1.541, 6.156, -4.899], [1.54, 0.002, -4.908], [4.617, 3.084, -4.899], [4.615, 6.156, -4.899], [4.616, 0.001, -4.908], [3.079, 0.0, -3.81], [3.079, 3.079, -3.81], [3.079, 6.157, -3.81], [6.157, 0.0, -3.81], [6.157, 3.079, -3.81], [6.157, 6.157, -3.81], [3.079, 1.539, -2.721], [3.079, 4.618, -2.721], [3.079, 7.696, -2.721], [6.157, 1.539, -2.721], [6.157, 4.618, -2.721], [6.157, 7.696, -2.721], [4.618, 7.696, -1.633], [4.618, 1.539, -1.633], [4.618, 4.618, -1.633], [1.539, 7.696, -1.633], [1.539, 1.539, -1.633], [1.539, 4.618, -1.633], [4.618, 0.0, -0.544], [4.618, 3.079, -0.544], [4.618, 6.157, -0.544], [1.539, 0.0, -0.544], [1.539, 3.079, -0.544], [1.539, 6.157, -0.544], [0.0, 6.157, 0.544], [0.0, 0.0, 0.544], [0.0, 3.079, 0.544], [3.079, 6.157, 0.544], [3.079, 0.0, 0.544], [3.079, 3.079, 0.544], [0.0, 7.696, 1.633], [0.0, 1.539, 1.633], [0.0, 4.618, 1.633], [3.079, 7.696, 1.633], [3.079, 1.539, 1.633], [3.079, 4.618, 1.633], [1.539, 4.618, 2.721], [1.539, 7.696, 2.721], [1.539, 1.539, 2.721], [4.618, 4.618, 2.721], [4.618, 7.696, 2.721], [4.618, 1.539, 2.721], [1.539, 6.157, 3.81], [1.539, 0.0, 3.81], [1.539, 3.079, 3.81], [4.618, 6.157, 3.81], [4.618, 0.0, 3.81], [4.618, 3.079, 3.81], [3.08, 3.074, 4.906], [3.079, 6.136, 4.896], [3.078, 0.018, 4.892], [6.158, 3.075, 4.906], [6.158, 6.136, 4.896], [6.157, 0.018, 4.892], [6.146, 7.702, 5.939], [3.068, 7.702, 5.939], [3.089, 4.592, 6.019], [0.01, 4.592, 6.02], [3.08, 1.552, 6.022], [0.001, 1.552, 6.022], [1.526, 7.692, 6.996], [4.605, 7.692, 6.996], [4.631, 4.587, 7.124], [1.553, 4.587, 7.124], [4.621, 1.558, 7.128], [1.542, 1.558, 7.127], [1.541, 6.174, 8.091], [4.62, 6.174, 8.091], [1.505, 9.217, 8.135], [4.584, 9.217, 8.135], [4.655, 3.067, 8.3], [1.576, 3.066, 8.301], [3.084, 6.468, 9.124], [0.006, 6.468, 9.124], [3.032, 8.802, 9.16], [6.111, 8.802, 9.16], [3.129, 3.077, 9.491], [0.05, 3.076, 9.492], [1.429, 0.888, 10.486], [4.508, 0.886, 10.484], [2.766, 5.127, 10.902], [5.846, 5.126, 10.902], [2.833, 7.882, 11.554], [5.911, 7.88, 11.553], [1.186, 3.125, 11.833], [4.264, 3.125, 11.826], [2.789, 1.17, 12.872], [5.863, 1.169, 12.871], [4.278, 5.925, 12.923], [1.2, 5.921, 12.924], [1.253, 8.45, 13.908], [2.744, 3.869, 13.976], [4.331, 8.454, 13.911], [5.81, 3.868, 13.975], [1.228, 1.771, 15.03], [2.77, 6.405, 15.056], [4.307, 1.773, 15.059], [5.847, 6.405, 15.056], [1.217, 4.378, 16.162], [2.767, 9.023, 16.185], [4.296, 4.374, 16.17], [5.851, 9.024, 16.185], [1.231, 6.992, 17.253], [2.732, 2.353, 17.341], [4.309, 6.979, 17.252], [5.879, 2.352, 17.343], [1.23, 0.25, 18.508], [2.741, 4.94, 18.445], [4.307, 0.26, 18.492], [5.863, 4.94, 18.446]]}, "structure_relaxed_in_r2scan": {"lattice_angstrom": [[6.157, 0.0, 0.0], [0.0, 9.236, 0.0], [1.157, 0.266, 33.512]], "species": ["Ta", "Ta", "Ta", "Ta", "Pd", "Pd", "Pd", "Pd", "Pd", "Pd", "Pd", "Si", "Si", "Si", "Si", "Si", "Si", "C", "C", "C", "C", "C", "C", "Si", "Si", "Si", "Si", "Si", "Si", "C", "C", "C", "C", "C", "C", "Si", "Si", "Si", "Si", "Si", "Si", "C", "C", "C", "C", "C", "C", "Si", "Si", "Si", "Si", "Si", "Si", "C", "C", "C", "C", "C", "C", "Si", "Si", "Si", "Si", "Si", "Si", "C", "C", "C", "C", "C", "C", "Si", "Si", "Si", "Si", "Si", "Si", "C", "C", "C", "C", "C", "C", "Si", "Si", "Si", "Si", "Si", "Si", "C", "C", "C", "C", "C", "C", "Si", "Si", "Si", "Si", "Si", "Si", "C", "C", "C", "C", "C", "C", "Si", "Si", "Si", "Si", "Si", "Si", "C", "C", "C", "C", "C", "C", "Si", "Si", "Si", "Si", "Si", "Si", "Pd", "Pd", "Pd", "Pd", "Pd", "Pd", "Pd", "Pd", "Ta", "Ta", "Ta", "Ta", "Pd", "Pd", "Pd", "Pd", "Pd", "Pd", "Pd", "Pd", "Ta", "Ta", "Ta", "Ta", "Pd", "Pd", "Pd", "Pd", "Pd", "Pd", "Pd", "Pd"], "cartesian_positions_angstrom": [[1.545, 7.179, -13.984], [4.619, 7.179, -13.987], [3.073, 2.8, -13.951], [6.151, 2.804, -13.841], [4.662, 1.029, -12.724], [1.489, 1.031, -12.724], [3.084, 5.273, -12.6], [6.158, 5.053, -12.378], [0.0, 8.069, -12.015], [3.078, 8.109, -12.007], [3.076, 2.864, -11.423], [1.466, 4.61, -10.475], [4.691, 4.609, -10.476], [1.202, 1.531, -10.34], [4.954, 1.531, -10.341], [4.617, 7.69, -10.274], [1.54, 7.691, -10.273], [1.512, 3.112, -9.267], [4.644, 3.111, -9.267], [1.544, 6.113, -9.291], [4.612, 6.112, -9.292], [1.537, 0.009, -9.229], [4.619, 0.009, -9.23], [3.078, 3.09, -8.202], [3.079, 6.13, -8.188], [-0.0, 6.128, -8.186], [-0.0, 3.103, -8.15], [3.078, 0.023, -8.172], [-0.0, 9.23, -8.141], [3.078, 7.689, -7.103], [3.078, 4.612, -7.082], [3.078, 1.558, -7.088], [-0.0, 7.674, -7.087], [-0.0, 4.625, -7.061], [-0.0, 1.547, -7.076], [4.613, 7.688, -5.997], [1.544, 7.688, -5.997], [1.544, 4.619, -5.984], [4.613, 4.619, -5.984], [4.615, 1.546, -5.991], [1.542, 1.546, -5.992], [1.54, 3.079, -4.898], [1.542, 6.157, -4.898], [1.54, -0.001, -4.908], [4.617, 3.08, -4.898], [4.615, 6.157, -4.898], [4.616, -0.002, -4.908], [3.079, 0.0, -3.81], [3.079, 3.079, -3.81], [3.079, 6.157, -3.81], [6.157, 0.0, -3.81], [6.157, 3.079, -3.81], [6.157, 6.157, -3.81], [3.079, 1.539, -2.721], [3.079, 4.618, -2.721], [3.079, 7.696, -2.721], [6.157, 1.539, -2.721], [6.157, 4.618, -2.721], [6.157, 7.696, -2.721], [4.618, 7.696, -1.633], [4.618, 1.539, -1.633], [4.618, 4.618, -1.633], [1.539, 7.696, -1.633], [1.539, 1.539, -1.633], [1.539, 4.618, -1.633], [4.618, 0.0, -0.544], [4.618, 3.079, -0.544], [4.618, 6.157, -0.544], [1.539, 0.0, -0.544], [1.539, 3.079, -0.544], [1.539, 6.157, -0.544], [0.0, 6.157, 0.544], [0.0, 0.0, 0.544], [0.0, 3.079, 0.544], [3.079, 6.157, 0.544], [3.079, 0.0, 0.544], [3.079, 3.079, 0.544], [0.0, 7.696, 1.633], [0.0, 1.539, 1.633], [0.0, 4.618, 1.633], [3.079, 7.696, 1.633], [3.079, 1.539, 1.633], [3.079, 4.618, 1.633], [1.539, 4.618, 2.721], [1.539, 7.696, 2.721], [1.539, 1.539, 2.721], [4.618, 4.618, 2.721], [4.618, 7.696, 2.721], [4.618, 1.539, 2.721], [1.539, 6.157, 3.81], [1.539, 0.0, 3.81], [1.539, 3.079, 3.81], [4.618, 6.157, 3.81], [4.618, 0.0, 3.81], [4.618, 3.079, 3.81], [3.083, 3.073, 4.911], [3.082, 6.129, 4.893], [3.081, 0.015, 4.894], [6.162, 3.073, 4.911], [6.16, 6.129, 4.894], [6.159, 0.015, 4.894], [6.147, 7.688, 5.924], [3.069, 7.687, 5.923], [3.102, 4.592, 6.021], [0.024, 4.593, 6.02], [3.095, 1.549, 6.017], [0.017, 1.549, 6.018], [1.526, 7.673, 6.973], [4.604, 7.674, 6.975], [4.651, 4.586, 7.133], [1.572, 4.585, 7.134], [4.641, 1.549, 7.126], [1.562, 1.547, 7.128], [1.529, 6.182, 8.098], [4.607, 6.181, 8.099], [1.513, 9.181, 8.086], [4.589, 9.183, 8.087], [4.717, 3.061, 8.3], [1.639, 3.059, 8.302], [3.065, 6.425, 9.161], [-0.014, 6.431, 9.16], [3.024, 8.837, 9.128], [6.104, 8.838, 9.125], [3.216, 3.063, 9.474], [0.134, 3.06, 9.475], [0.774, 0.972, 10.727], [3.887, 0.961, 10.721], [2.729, 5.072, 10.943], [5.822, 5.071, 10.942], [2.69, 7.825, 11.611], [5.772, 7.817, 11.614], [1.141, 3.188, 12.059], [4.218, 3.188, 12.037], [2.666, 1.212, 12.975], [5.735, 1.212, 12.986], [4.21, 5.922, 12.952], [1.132, 5.919, 12.971], [1.168, 8.462, 14.01], [2.679, 3.905, 14.166], [4.242, 8.465, 14.006], [5.73, 3.905, 14.166], [1.134, 1.784, 15.19], [2.702, 6.436, 15.163], [4.211, 1.781, 15.223], [5.768, 6.436, 15.165], [1.157, 4.423, 16.288], [2.687, 9.067, 16.297], [4.235, 4.42, 16.309], [5.77, 9.068, 16.299], [1.157, 7.067, 17.322], [2.656, 2.424, 17.455], [4.235, 7.057, 17.326], [5.803, 2.424, 17.455], [1.158, 0.302, 18.591], [2.66, 5.021, 18.54], [4.235, 0.322, 18.577], [5.804, 5.02, 18.535]]}}], "notes_on_the_results": {"notes": ["the search could add or remove atoms at the chemical potentials given, as if from a reservoir, and the interface energy includes what that gained; had the two crystals been their only source, with pure elements left over, the same cells would give 2.48 J/m², or less if those elements reacted in turn"]}, "run_times": ["structure search with the learned potential PET-MAD, 3 runs (109 to 203 atoms): 663 to 843 s each on 16 vCPUs (AMD EPYC).", "r²SCAN relaxation in our DFT code, 2 runs (157 to 203 atoms): 236 to 388 s each on 16 vCPUs (AMD EPYC).", "r²SCAN single point in our DFT code (203 atoms): 1,359 s on 16 vCPUs (AMD EPYC).", "r²SCAN single point in our DFT code (157 atoms): 141 s on 16 vCPUs (AMD EPYC)."]}